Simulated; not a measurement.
{"series": "Wet etching by peracetic acid, as an oxidant, with 3 further water molecules: SiH₂ in a ring of SiH₂", "what_changes": "the ring's size", "about": "These values are gathered from the members' own records, and the series may have further members that aren't given here. A pair of members is compared in the methods that have both. The methods disagree on it if two put it in opposite orders, each by more than any stated margin, and it's otherwise too close to tell if one is within that margin. Signs are counted likewise. A percentage is null where the mean size is within the margin. Agreement between methods doesn't show that they're right.", "quantities": [{"quantity": "the free-energy barrier at 25 °C, in kJ/mol, as the largest rise from the separate reactants, their complex or an intermediate", "methods_and_checks": ["Each cluster is a free molecule, whose name gives the bond that breaks after a dash, or as atoms 1 and 2 of its SMILES, and one step's rate isn't a film's etch rate. The functionals' values are def2-TZVPD single points by PySCF 2.15.1, in SMD water unless another continuum is named, on B3LYP-D4's structures, which a learned potential proposed, and with B3LYP-D4's vibrations. Any CCSD(T) is Psi4 1.11's DLPNO, with MP2's correction to the basis limit and ωB97M-V's solvation. The separate reactants are the cluster alone, and the etchant with its waters, each at 1 mol/L but for water, which is pure. Every method's barrier is along the path whose top is the lowest found by ωB97M-V, though it may start from a minimum beside that path, and every method's highest free energy is on that same path, which needn't be the lowest by the other methods. These calculations missed their check against measurements. ωB97M-V's barriers are 13 kJ/mol (17%) off on average for molecules in water, and order 49 of 53 clearly different pairs rightly, but its differences are about as far off as the measured ones are large. Against films' etch rates it's 27 kJ/mol (30%) off for Si, Ge and their compounds, and 44 (54%) too low for metals' oxides. It orders only 24 of 35 clear pairs of films rightly, and wrongly makes nitride faster than silica in dilute HF, and Ge slower than Si in H₂O₂.", "In our oxidations by peroxides, ωB97M-V is on average 14 kJ/mol (about 12% of the barrier) above CCSD(T) at 100 highest saddles whose O–O is over 1.7 Å, by up to 49, but on average level with it at 292 shorter ones. So a barrier with a long O–O is probably too high, and its choice between two mechanisms with unlike O–O lengths is unreliable.", "The products' complex is the lowest oxidised form that was found, which may lie further steps beyond the last saddle."], "members": [{"member": "SiH₂–SiH₂ in the ring SiH₂(SiH₂)₃", "note": "Oxidation in several steps.", "ωB97M-V": 93.6, "PBE0-D3(BJ)": 80.6, "LC-ωPBE-D3(BJ)": 110.7, "ωB97M-V in C-PCM": 105.1}, {"member": "SiH₂–SiH₂ in the ring SiH₂(SiH₂)₄", "note": "Oxidation in several steps.", "ωB97M-V": 105.2, "PBE0-D3(BJ)": 99.2, "LC-ωPBE-D3(BJ)": 122.0, "ωB97M-V in C-PCM": 119.2}, {"member": "SiH₂–SiH₂ in the ring SiH₂(SiH₂)₅", "note": "Oxidation in one step.", "ωB97M-V": 117.4, "PBE0-D3(BJ)": 104.5, "r²SCAN-D4": 75.2, "LC-ωPBE-D3(BJ)": 137.8, "ωB97M-V in C-PCM": 128.0}]}, {"quantity": "the path's highest free energy above the separate reactants at 25 °C, in kJ/mol", "methods_and_checks": ["Each cluster is a free molecule, whose name gives the bond that breaks after a dash, or as atoms 1 and 2 of its SMILES, and one step's rate isn't a film's etch rate. The functionals' values are def2-TZVPD single points by PySCF 2.15.1, in SMD water unless another continuum is named, on B3LYP-D4's structures, which a learned potential proposed, and with B3LYP-D4's vibrations. Any CCSD(T) is Psi4 1.11's DLPNO, with MP2's correction to the basis limit and ωB97M-V's solvation. The separate reactants are the cluster alone, and the etchant with its waters, each at 1 mol/L but for water, which is pure. Every method's barrier is along the path whose top is the lowest found by ωB97M-V, though it may start from a minimum beside that path, and every method's highest free energy is on that same path, which needn't be the lowest by the other methods. These calculations missed their check against measurements. ωB97M-V's barriers are 13 kJ/mol (17%) off on average for molecules in water, and order 49 of 53 clearly different pairs rightly, but its differences are about as far off as the measured ones are large. Against films' etch rates it's 27 kJ/mol (30%) off for Si, Ge and their compounds, and 44 (54%) too low for metals' oxides. It orders only 24 of 35 clear pairs of films rightly, and wrongly makes nitride faster than silica in dilute HF, and Ge slower than Si in H₂O₂.", "In our oxidations by peroxides, ωB97M-V is on average 14 kJ/mol (about 12% of the barrier) above CCSD(T) at 100 highest saddles whose O–O is over 1.7 Å, by up to 49, but on average level with it at 292 shorter ones. So a barrier with a long O–O is probably too high, and its choice between two mechanisms with unlike O–O lengths is unreliable.", "The products' complex is the lowest oxidised form that was found, which may lie further steps beyond the last saddle."], "members": [{"member": "SiH₂–SiH₂ in the ring SiH₂(SiH₂)₃", "ωB97M-V": 93.6, "PBE0-D3(BJ)": 80.6, "LC-ωPBE-D3(BJ)": 110.7, "ωB97M-V in C-PCM": 105.1}, {"member": "SiH₂–SiH₂ in the ring SiH₂(SiH₂)₄", "ωB97M-V": 105.2, "PBE0-D3(BJ)": 99.2, "LC-ωPBE-D3(BJ)": 122.0, "ωB97M-V in C-PCM": 119.2}, {"member": "SiH₂–SiH₂ in the ring SiH₂(SiH₂)₅", "ωB97M-V": 117.4, "PBE0-D3(BJ)": 104.5, "r²SCAN-D4": 75.2, "LC-ωPBE-D3(BJ)": 137.8, "ωB97M-V in C-PCM": 128.0}]}, {"quantity": "the free energy of the whole reaction with the neutral reagent, between separate molecules with no explicit water at 25 °C, in kJ/mol", "methods_and_checks": ["Each cluster is a free molecule, whose name gives the bond that breaks after a dash, or as atoms 1 and 2 of its SMILES, and one step's rate isn't a film's etch rate. The functionals' values are def2-TZVPD single points by PySCF 2.15.1, in SMD water unless another continuum is named, on B3LYP-D4's structures, which a learned potential proposed, and with B3LYP-D4's vibrations. Any CCSD(T) is Psi4 1.11's DLPNO, with MP2's correction to the basis limit and ωB97M-V's solvation. The separate reactants are the cluster alone, and the etchant with its waters, each at 1 mol/L but for water, which is pure.", "Against eight measured equilibria, ωB97M-V's net reactions are 28 kJ/mol (109%) too favourable for the four in which HF replaces a borate's OH, and 6 (47%) off on average for the rest."], "members": [{"member": "SiH₂–SiH₂ in the ring SiH₂(SiH₂)₃", "ωB97M-V": -522.0, "PBE0-D3(BJ)": -494.6, "r²SCAN-D4": -501.0, "LC-ωPBE-D3(BJ)": -516.8, "CCSD(T)": -527.7, "ωB97M-V in C-PCM": -521.6}, {"member": "SiH₂–SiH₂ in the ring SiH₂(SiH₂)₄", "ωB97M-V": -490.8, "PBE0-D3(BJ)": -462.3, "r²SCAN-D4": -469.4, "LC-ωPBE-D3(BJ)": -482.3, "CCSD(T)": -495.0, "ωB97M-V in C-PCM": -490.9}, {"member": "SiH₂–SiH₂ in the ring SiH₂(SiH₂)₅", "ωB97M-V": -480.3, "PBE0-D3(BJ)": -451.8, "r²SCAN-D4": -458.3, "LC-ωPBE-D3(BJ)": -470.2, "CCSD(T)": -484.0, "ωB97M-V in C-PCM": -480.5}], "agreement": {"margin": 4.0, "all methods": {"on_each_member's_sign": {"agree": 3, "disagree": 0}, "on_each_pair's_order": {"agree": 3, "disagree": 0}}, "PBE0-D3(BJ) against ωB97M-V": {"on_each_member's_sign": {"agree": 3, "disagree": 0}, "on_each_pair's_order": {"agree": 3, "disagree": 0}, "mean_difference": 28.1, "mean_absolute_difference_as_percent_of_the_mean_size": 5.7, "mean_absolute_difference_in_changes_between_members_as_percent_of_their_mean_size": 2.6}, "r²SCAN-D4 against ωB97M-V": {"on_each_member's_sign": {"agree": 3, "disagree": 0}, "on_each_pair's_order": {"agree": 3, "disagree": 0}, "mean_difference": 21.5, "mean_absolute_difference_as_percent_of_the_mean_size": 4.3, "mean_absolute_difference_in_changes_between_members_as_percent_of_their_mean_size": 2.4}, "LC-ωPBE-D3(BJ) against ωB97M-V": {"on_each_member's_sign": {"agree": 3, "disagree": 0}, "on_each_pair's_order": {"agree": 3, "disagree": 0}, "mean_difference": 7.93, "mean_absolute_difference_as_percent_of_the_mean_size": 1.6, "mean_absolute_difference_in_changes_between_members_as_percent_of_their_mean_size": 11.8}, "CCSD(T) against ωB97M-V": {"on_each_member's_sign": {"agree": 3, "disagree": 0}, "on_each_pair's_order": {"agree": 3, "disagree": 0}, "mean_difference": -4.53, "mean_absolute_difference_as_percent_of_the_mean_size": 0.9, "mean_absolute_difference_in_changes_between_members_as_percent_of_their_mean_size": 4.8}, "ωB97M-V in C-PCM against ωB97M-V": {"on_each_member's_sign": {"agree": 3, "disagree": 0}, "on_each_pair's_order": {"agree": 3, "disagree": 0}, "mean_difference": 0.0333, "mean_absolute_difference_as_percent_of_the_mean_size": 0.0, "mean_absolute_difference_in_changes_between_members_as_percent_of_their_mean_size": 1.4}}}]}